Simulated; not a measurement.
{"formula": "Ba2AgSbO6", "space_group": "I4/m", "property": "infrared spectrum", "method": {"name": "r²SCAN, from the harmonic vibrations at Γ and the Born charges", "program": "dft", "known_error": "In our tests of r²SCAN on 200 measured infrared and Raman lines of 41 crystals, half of the frequencies were within 1.6% and nine in ten within 7%, soft ones worst, but no intensity was compared with a measurement."}, "notes": ["By symmetry, the optical modes are 3Ag + 3Bg + 3Eg, seen in Raman spectra alone; 4Au + 5Eu, seen in infrared spectra alone; and Bu, seen in neither.", "Only a few kinds of bond are examined in naming a mode's motion, so it may also stretch others.", "The lines are at their harmonic, transverse frequencies. Stability away from Γ wasn't calculated. Intensities are areas, averaged over directions and for a mole of the formula as it's written. A relative one has the largest as 100, and is null where symmetry forbids the line. Brackets give the direction of the field that is absorbed. Only the main shares of the kinetic energy are given.", "The values leave out spin–orbit coupling.", "The remaining notes are on the crystal's structure and ground state.", "In our tests on oxides and fluorides of Cu or Ag that is beyond divalent, the gap in r²SCAN was typically 45 to 65% narrower than HSE06's, which may itself be too wide."], "caution": "Some of these results are doubtful; see the notes after them.", "values": {"infrared_active_lines": 9, "strongest_line_cm-1": 595, "its_intensity_km_per_mol": 3220, "total_intensity_km_per_mol": 8909, "highest_polar_longitudinal_frequency_cm-1": 664, "lines": [{"frequency_cm-1": 92, "symmetry": "Eg", "relative_intensity": null, "raman_active": true, "kinetic_energy": "O 80%, Ba 20%"}, {"frequency_cm-1": 102, "symmetry": "Bg", "relative_intensity": null, "raman_active": true, "kinetic_energy": "Ba 100%"}, {"frequency_cm-1": 119, "symmetry": "Eu (⊥ c)", "relative_intensity": 6, "raman_active": false, "kinetic_energy": "Ba 53%, Ag 20%, Sb 16%"}, {"frequency_cm-1": 127, "symmetry": "Eg", "relative_intensity": null, "raman_active": true, "kinetic_energy": "Ba 80%, O 20%"}, {"frequency_cm-1": 131, "symmetry": "Au (∥ c)", "relative_intensity": 5, "raman_active": false, "kinetic_energy": "Ba 51%, Ag 34%"}, {"frequency_cm-1": 164, "symmetry": "Au (∥ c)", "relative_intensity": 10, "raman_active": false, "kinetic_energy": "Ag 47%, O 33%, Sb 17%"}, {"frequency_cm-1": 208, "symmetry": "Ag", "relative_intensity": null, "raman_active": true, "kinetic_energy": "O 100%"}, {"frequency_cm-1": 209, "symmetry": "Bu", "relative_intensity": null, "raman_active": false, "kinetic_energy": "O 100%"}, {"frequency_cm-1": 223, "symmetry": "Eu (⊥ c)", "relative_intensity": 8, "raman_active": false, "kinetic_energy": "O 43%, Sb 31%, Ag 25%"}, {"frequency_cm-1": 253, "symmetry": "Au (∥ c)", "relative_intensity": 8, "raman_active": false, "kinetic_energy": "O 59%, Sb 40%"}, {"frequency_cm-1": 279, "symmetry": "Eu (⊥ c)", "relative_intensity": 93, "raman_active": false, "kinetic_energy": "O 75%, Sb 22%"}, {"frequency_cm-1": 309, "symmetry": "Eu (⊥ c)", "relative_intensity": 31, "raman_active": false, "kinetic_energy": "O 62%, Ag 28%"}, {"frequency_cm-1": 328, "symmetry": "Eg", "relative_intensity": null, "raman_active": true, "kinetic_energy": "O 100%"}, {"frequency_cm-1": 351, "symmetry": "Bg", "relative_intensity": null, "raman_active": true, "kinetic_energy": "O 100%"}, {"frequency_cm-1": 536, "symmetry": "Ag", "relative_intensity": null, "raman_active": true, "kinetic_energy": "O 100%", "motion": "stretches Sb–O"}, {"frequency_cm-1": 541, "symmetry": "Bg", "relative_intensity": null, "raman_active": true, "kinetic_energy": "O 100%", "motion": "stretches Ag–O and Sb–O"}, {"frequency_cm-1": 595, "symmetry": "Eu (⊥ c)", "relative_intensity": 100, "raman_active": false, "kinetic_energy": "O 93%", "motion": "stretches Ag–O and Sb–O"}, {"frequency_cm-1": 631, "symmetry": "Au (∥ c)", "relative_intensity": 16, "raman_active": false, "kinetic_energy": "O 84%, Sb 16%", "motion": "stretches Sb–O"}, {"frequency_cm-1": 679, "symmetry": "Ag", "relative_intensity": null, "raman_active": true, "kinetic_energy": "O 100%", "motion": "stretches Sb–O and Ag–O"}]}, "structure": {"cell": {"a": 5.629, "c": 9.213}, "sites": [["Ag", "2a", 0, 0, 0], ["Ba", "4d", 0, 0.5, 0.25], ["Sb", "2b", 0, 0, 0.5], ["O", "4e", 0, 0, 0.2896], ["O", "8h", 0.201, 0.2992, 0]], "relaxed_in": "r²SCAN", "starting_structure": "a calculated one from the Alexandria database"}, "ground_state": {"method": "r²SCAN", "program": "dft", "energy_above_hull_meV_per_atom": 28, "magnetic_order": "none"}, "notes_on_the_results": {"notes": ["The second strongest line, at 279 cm⁻¹, is 93% as strong as the strongest, so a small error could make them change places.", "The Born charges, as means over directions and each element's atoms, are 2.38 for Ag, 2.79 for Ba, 6.09 for Sb and −2.34 for O. A line's dipole needn't follow from the mean Born charges, since their principal values run from 0.92 to 3.12 for Ag, from 2.92 to 7.68 for Sb and from −4.19 to −1.39 for O."]}, "run_times": {"this_property": ["r²SCAN DFPT Γ-point phonons, permittivity and Born charges with their ground state (10 atoms, 144 k-points, further k-points of its own for the field's response): 29 s on 16 vCPUs (AMD EPYC)."]}}